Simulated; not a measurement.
{"formula": "LaRh2", "space_group": "Fd-3m", "property": "surface energy and work function", "of": {"face": "(1 0 0)", "terminations": ["La, with 2 Rh at 0.96 Å beneath it as cut", "2 Rh, with La at 0.96 Å beneath it as cut"]}, "method": {"name": "r²SCAN on a slab", "program": "dft", "known_error": "In our r²SCAN tests, work functions were 0.2 eV too low on average and up to 0.7 (37 faces of 16 crystals), and five elements' mean surface energies within 21% of measurement; compounds' are untested."}, "notes": ["The surface stress is rough: in our test on one face of a metal, it went from 0.8 to 1.9 N/m with the mesh and the thickness.", "The cut breaks 34.2 La–Rh (3.17 Å), 13.7 Rh–Rh (2.71 Å) and 6.8 La–La (3.31 Å) bonds per nm², for the two new faces together.", "The slab's two sides differ, so its energy and stress are their means, and any pair of numbers is in the order of the terminations.", "The slab is bare and stoichiometric. A learned potential (PET-OMat) chose its cut and starting positions, from which r²SCAN relaxed it, with its middle held. A reconstruction may have been missed, and no other thickness was tried."], "structure": {"origin_choice": 2, "cell": {"a": 7.651}, "sites": [["La", "8a", 0.125, 0.125, 0.125], ["Rh", "16d", 0.5, 0.5, 0.5]], "relaxed_in": "r²SCAN", "starting_structure": "a measured one from the Crystallography Open Database", "slab": {"atoms": 24, "thickness_A": 15.3, "surface_cell": {"a": 5.41, "b": 5.41, "gamma": 90.0}}}, "values": {"mean_surface_energy_J_per_m2": 1.74, "work_function_eV": [2.89, 3.83], "mean_tensile_surface_stress_averaged_over_directions_N_per_m": 2.2, "outer_atoms_move_out_from_slab_middle_A": [{"La": -0.14}, {"Rh": -0.24}]}, "ground_state": {"method": "r²SCAN", "program": "dft", "energy_above_hull_meV_per_atom": 0, "magnetic_order": "none"}, "notes_on_the_results": {"notes": ["Another cut of this face gives 1.59 J/m².", "Another cut of this face gives 1.65 J/m²."]}, "run_times": {"this_property": ["The learned potential PET-OMat, first guess at the structure, which DFT may not use (6 atoms): 7 s on 4 vCPUs (Intel Xeon).", "The learned potential PET-OMat, screening and relaxations of candidate slabs, 3 runs (at most 112 atoms): from 64 s (1 face) to 3.7 min (7 faces) on 16 vCPUs (AMD EPYC), summing to 6.3 min.", "r²SCAN relaxation in a fixed cell, 8 runs (cell with vacuum): from 49 s (24 atoms, 49 k-points, 5 steps) to 3.8 min (48 atoms, 28 k-points, 8 steps) on 16 vCPUs, summing to 15 min.", "r²SCAN single point, 11 runs: from 37 s (24 atoms, 100 k-points, cell with vacuum) to 99 s (48 atoms, 60 k-points, cell with vacuum) on 16 vCPUs (Intel Xeon), summing to 13 min.", "r²SCAN single point, 3 runs (6 atoms): from 42 s (1,500 k-points) to 56 s (1,920 k-points) on 4 vCPUs (Intel Xeon), summing to 2.4 min.", "Together these used 9.4 vCPU-hours.", "These runs were for 8 cuts of its faces together."]}}